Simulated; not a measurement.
{"formula": "BiCu2AlSe4", "space_group": "I-42m", "property": "electronic permittivity and Born charges", "method": {"name": "HSE06 perturbation theory, with the ions held, on the structure from r²SCAN+rVV10", "program": "dft", "known_error": "In our tests of HSE06 on 19 crystals without moments, the electronic permittivity was typically 2% from the measured one, and at worst 35% too low."}, "notes": ["The indices and the reflectance, at normal incidence, hold well below the gap and above the vibrations, and the polarisability is by Clausius and Mossotti's relation. A single permittivity is a mean over directions, and the single index and the reflectance follow from the mean electronic permittivity. The principal indices are listed lowest first, and the birefringence is their spread.", "Tensors have x along a and y in the plane of a and b, and a Born tensor is that of the atom at its site's listed position, with a row for each direction of the field.", "The structure's stability wasn't tested in HSE06.", "The remaining notes are on the crystal's structure and ground state.", "The ground state's two gaps alone don't show whether spin–orbit coupling has inverted the bands.", "r²SCAN+rVV10 puts Cu's and Ag's filled d levels too high, so such a compound's gap is typically 0.6 to 1.1 eV too narrow, and can close.", "With spin–orbit coupling a gap in r²SCAN+rVV10 is usually too narrow, unless the bands are inverted, so it needn't be nearer the real one than the gap without."], "caution": "Some of these results are doubtful; see the notes after them.", "values": {"electronic_permittivity": 8.55, "refractive_index": 2.92, "principal_refractive_indices": [2.741, 3.011, 3.011], "birefringence": 0.27, "reflectance_below_the_gap": 0.24, "electronic_polarisability_Å3_per_formula_unit": 33.0, "electronic_permittivity_tensor": [[9.07, 0, 0], [0, 9.07, 0], [0, 0, 7.51]], "born_charges_e": [{"site": "Bi", "mean": 2.99, "tensor": [[3.26, 0, 0], [0, 3.26, 0], [0, 0, 2.45]]}, {"site": "Cu", "mean": 0.91, "tensor": [[0.92, -0.03, 0], [0.03, 0.92, 0], [0, 0, 0.88]]}, {"site": "Al", "mean": 2.55, "tensor": [[2.96, 0, 0], [0, 2.96, 0], [0, 0, 1.73]]}, {"site": "Se", "mean": -1.84, "tensor": [[-2.02, -1.18, -0.31], [-1.18, -2.02, -0.31], [-0.27, -0.27, -1.48]]}]}, "structure": {"cell": {"a": 5.896, "c": 11.106}, "sites": [["Bi", "2a", 0, 0, 0], ["Cu", "4d", 0, 0.5, 0.25], ["Al", "2b", 0, 0, 0.5], ["Se", "8i", 0.2176, 0.2176, 0.359]], "relaxed_in": "r²SCAN+rVV10", "starting_structure": "a calculated one from the Alexandria database"}, "ground_state": {"method": "r²SCAN+rVV10", "program": "dft", "energy_above_hull_meV_per_atom": 87, "magnetic_order": "none"}, "notes_on_the_results": {"notes": ["Where the gap without exact exchange is narrow or closed, as it is here, HSE06's electronic permittivity can be far off. In our test on PbS, as HSE06 relaxed it, it was 24% too low.", "Spin–orbit coupling more than halves the gap in r²SCAN+rVV10, so these values, which leave it out, may be far off."]}, "run_times": {"this_property": ["HSE06 single point (8 atoms, 75 k-points): 22 s on 16 vCPUs (AMD EPYC).", "HSE06 DFPT permittivity and Born charges with their ground state (8 atoms, 75 k-points, further k-points of its own for the field's response): 61 s on 32 vCPUs (Intel Xeon).", "Together these used 38 vCPU-minutes."]}}